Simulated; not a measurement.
{"step": "Ni(acac)* → Ni* + acac*", "abbreviations": {"acac": "acetylacetonate, C5H7O2"}, "face": "NiSi(010)", "about": "Part of a network of reactions for the thermal atomic layer deposition of NiSi on itself. The slab was cut from the crystal at rev-vdW-DF2's lattice (a = 5.156, b = 3.364, c = 5.600 Å), and is 6.7 Å thick, with its lowest 40% of atoms held and Ni and Si outermost. In rev-vdW-DF2 its surface energy is 16% above that of the lowest face that was tried, (111), at chemical potentials midway between those of the film's equilibria with its two neighbouring solids. In rev-vdW-DF2's tests of this slab with Cl, CO and an adatom, a finer k-mesh than the energies' moved an energy of adsorption by up to 0.01 eV (0.9%), a wider cell (where the site was the same) by 0.05 eV (3.9%), and more held layers by 0.03 eV (2.3%), where the percentages are of those energies' mean size. Large adsorbates in the wide cell also shift the top atoms sideways, by up to 0.5 Å, which those tests don't cover. ", "method": "Plane-wave PAW DFT in our DFT code. rev-vdW-DF2 made the structures and vibrations, from starts that learned potentials proposed, and r²SCAN+rVV10, optB88-vdW and RPBE are single points on those structures. optB88-vdW is close kin to rev-vdW-DF2, so their agreement shows little, and RPBE has no dispersion, so it binds large fragments too weakly. A star marks what is adsorbed. Each fragment is alone in its cell on a clean face, where a film that grows is crowded and rough. Energies are electronic, with no zero-point energy unless they say so. The slab is Ni40Si40, with its lowest 32 atoms held, in a cell of 1.16 nm² by 25 Å, with a dipole correction. Its k-mesh is 2×2 shifted for structures and 3×3 shifted for energies, which are extrapolated from a Gaussian smearing of 0.2 eV. Each energy had a search for lower electronic states. rev-vdW-DF2's also tested for a magnet, and the other methods have spin only where it found one. Wavenumbers are with the slab held still, so by the reduced mass the stretch of a bond to one of its atoms is too low, by up to about half where that atom is much the lighter. Reactants and products are each at their lowest found, and apart, from runs that aren't among those timed here. Atoms count as bonded within 1.22 times the sum of their covalent radii plus 0.1 Å, and hollows of different stacking aren't told apart.", "search": "The learned potential PET-MAD began 32 scans, and refined the lowest, which it also tried at 24 other places. Another learned potential climbed from 32 copies of the lowest tops. DFT tried 2 of the lowest paths, and a lower one may exist. Moves between sites and conformers are taken to be faster than the step. One calculator jumped between all these structures, which is the likely cause of any warning on its trajectory's energy.", "known_errors": ["Against 15 barriers of small molecules on Ru, Rh, Ir and NiAl, derived from measurements (three are those of functionals that match molecular beams, one of them RPBE), the mean absolute error was 0.41 eV (46% of the mean size) in rev-vdW-DF2, 0.50 (55%) in r²SCAN+rVV10, 0.35 (39%) in optB88-vdW and 0.16 (18%) in RPBE. On average rev-vdW-DF2 put the 7 from the gas 0.56 eV (77%) too low, the 5 splittings on the surface 0.29 eV (31%) too low and the 3 recombinations 0.28 eV (22%) too high. In rev-vdW-DF2, 29 differences between them of over 0.2 eV (0.87 on average) were 58% off, and 86% had the right sign. So rev-vdW-DF2 missed our pass mark (0.2 eV and 25%, with differences under 50% off and 85% right in sign). RPBE met it. Trends between faces are barely tested. No measured case had a halogen, a precursor or a large ligand, or was on Mo or a silicide.", "In all 26 whole reactions that were checked against tabulated enthalpies (of metal halides, carbonyls and RuO₄), all four methods put the way from the gaseous precursor to the film too far uphill, by a mean 1.6 to 1.9 eV a molecule (47% to 57% of the mean size). Their spread doesn't show this error, and how it's shared among the steps is unknown.", "A random 162 steps were searched again on PET-MAD alone, about three times as hard and from another seed. In rev-vdW-DF2 its top was over 0.1 eV lower (about 14% of a typical barrier) in 24, and that much higher in 11. Only 10 of the lower ones were converged saddles that lead to the products, and those were at most 0.5 eV lower.", "As a test of the program alone, VASP made r²SCAN+rVV10 single points on the same structures for 1099 steps of smaller fragments without spin. Its barriers differed from our DFT code's by a mean 0.004 eV (0.6% of their mean size), and by at most 0.03."], "outcome": "In DFT a rough band between a minimum of the reactants and one of the products showed no saddle above both, so the top is the highest minimum on it.", "top_above_the_reactants_eV": {"rev-vdW-DF2": 0.68, "r²SCAN+rVV10": 0.69, "optB88-vdW": 0.67, "RPBE": 0.57, "range": "0.12 eV, 18% of their mean size (0.02 eV without RPBE)"}, "reaction_energy_eV": {"rev-vdW-DF2": -1.33, "r²SCAN+rVV10": -1.51, "optB88-vdW": -1.33, "RPBE": -1.31, "range": "0.20 eV, 15% of their mean size (0.18 eV without RPBE)", "signs": "agree"}, "rates": {"about": "By transition-state theory, at kT/h over the highest in free energy of the top and the two sides, with no tunnelling, diffusion or count of equivalent paths. Where two fragments meet, a constant is per site, and is to be multiplied by both coverages. The adsorbate's atoms vibrate harmonically on a rigid slab, with imaginary modes and those under 50 cm⁻¹ raised to that, which understates the entropy of what is loosely bound.", "°C": [200, 300, 400], "forward": {"rev-vdW-DF2_zero_point_change_to_the_top_eV": -0.03, "rev-vdW-DF2_prefactor_over_the_top_at_300_°C_per_s": "9.2e+13", "log10_rate_constant_per_s": {"rev-vdW-DF2": [6.9, 8.2, 9.2], "r²SCAN+rVV10": [6.8, 8.2, 9.1], "optB88-vdW": [6.9, 8.3, 9.2], "RPBE": [8.0, 9.2, 10.0], "range": [1.2, 1.0, 0.9], "range_without_RPBE": [0.1, 0.1, 0.1]}}, "backward": {"rev-vdW-DF2_zero_point_change_to_the_top_eV": -0.03, "rev-vdW-DF2_prefactor_over_the_top_at_300_°C_per_s": "1.0e+14", "log10_rate_constant_per_s": {"rev-vdW-DF2": [-7.2, -3.4, -0.7], "r²SCAN+rVV10": [-9.2, -5.1, -2.1], "optB88-vdW": [-7.1, -3.3, -0.7], "RPBE": [-5.9, -2.3, 0.2], "range": [3.3, 2.8, 2.3], "range_without_RPBE": [2.1, 1.8, 1.4]}}}, "in_rev-vdW-DF2": {"apart": {"Ni(acac)*": "Ni to 4 Ni and 3 Si; C to 1 Si; O to 1 Si (×2); C to 1 Ni (×2)", "Ni*": "Ni to 4 Ni and 3 Si", "acac*": "C to 1 Ni and 1 Si; O to 1 Si (×2); C to 1 Ni; C to 1 Si"}, "along_the_path": {"before": {"eV_against_the_top_on_the_structures_mesh": -0.13, "parting_Ni1–O15_Å": 2.12, "bonded": "Ni to 3 Ni and 3 Si; C to 1 Si; O to 1 Si; C to 2 Ni; C to 1 Ni"}, "top": {"eV_against_the_top_on_the_structures_mesh": 0.0, "parting_Ni1–O15_Å": 3.01, "bonded": "Ni to 4 Ni and 4 Si; C to 1 Si; O to 1 Si; C to 1 Ni (×2); O to 1 Ni"}, "after": {"eV_against_the_top_on_the_structures_mesh": 0.0, "parting_Ni1–O15_Å": 3.01, "bonded": "Ni to 4 Ni and 4 Si; C to 1 Si; O to 1 Si; C to 1 Ni (×2); O to 1 Ni"}}, "at_the_top": {"bonds_to_the_slab_Å": {"Ni1–Si(s)": [2.16, 2.25, 2.27, 2.65], "Ni1–Ni(s)": [2.41, 2.57, 2.62, 2.67], "C6–Si(s)": [2.02], "O7–Si(s)": [1.7], "C8–Ni(s)": [2.23], "C10–Ni(s)": [2.15], "O15–Ni(s)": [2.06]}, "own_bonds_Å": {"C2–C6": 1.52, "C6–O7": 1.45, "C6–C8": 1.51, "C8–C10": 1.45, "C10–C11": 1.51, "C10–O15": 1.28}, "bader_charge_e": -2.04, "bader_charges_e": {"Ni1": -0.36, "C2": 0.03, "C6": -0.05, "O7": -1.28, "C8": -0.19, "C10": 0.74, "C11": 0.0, "O15": -1.07}, "work_function_eV": {"clean": 5.01, "with_it": 4.54}, "d_band_centre_of_the_bonded_atoms_when_clean_eV": -2.02, "largest_move_of_a_slab_atom_Å": 0.8, "wavenumbers_cm-1": "67 105 113 147 152 170 178 188 200 239 248 254 283 310 371 447 494 551 626 672 747 815 901 934 981 988 1024 1061 1120 1174 1327 1340 1349 1401 1420 1424 1430 1437 2922 2938 2974 2996 3004 3010 3038", "structure_Å": "Ni1 0.00 0.00 0.32; C2 -5.48 -2.49 2.94; H3 -5.07 -1.97 3.82; H4 -5.46 -3.57 3.13; H5 -6.53 -2.18 2.80; C6 -4.65 -2.14 1.70; O7 -4.76 -0.71 1.50; C8 -3.22 -2.61 1.85; H9 -3.18 -3.69 2.05; C10 -2.17 -1.91 2.56; C11 -1.17 -2.67 3.39; H12 -0.17 -2.24 3.28; H13 -1.15 -3.74 3.14; H14 -1.47 -2.57 4.45; O15 -2.03 -0.64 2.45; Si(s) -0.97 0.30 -1.69; Ni(s) 1.28 1.27 -1.65; Ni(s) 0.68 -1.27 -1.80; Si(s) 2.11 -0.33 0.01; Si(s) -0.15 -2.62 -0.08; Si(s) -0.08 2.25 0.07; Ni(s) -2.23 1.30 -0.13; Ni(s) -2.02 -1.30 0.51; Si(s) -5.55 -2.86 0.04; Si(s) -3.98 -0.18 0.09"}}, "notes_on_the_results": {"doubts": ["The top moves an atom of the slab by 0.8 Å, so it doesn't simply lie on the face as that was cut."]}, "run_times": ["a search for a fragment's poses with the learned potential PET-MAD (95 atoms): 1,265 s on 16 vCPUs (AMD EPYC).", "a search for a step's saddles with the learned potential PET-MAD (95 atoms): 2,031 s on 16 vCPUs (Intel Xeon).", "rev-vdW-DF2 search for a saddle and its ends in our DFT code, with the learned potential PET-MAD choosing the steps, 2 runs (95 atoms): 708 to 4,368 s each on 16 vCPUs (Intel Xeon).", "rev-vdW-DF2 relaxation of a slab in our DFT code (80 atoms): 40 s on 16 vCPUs (Intel Xeon).", "rev-vdW-DF2 single point on a slab in our DFT code, with a search for lower electronic states, 3 runs (80 to 95 atoms): 38 to 545 s each on 16 vCPUs (Intel Xeon).", "r²SCAN+rVV10 single point on a slab in our DFT code, with a search for lower electronic states, 2 runs (80 to 95 atoms): 467 to 477 s each on 16 vCPUs (Intel Xeon).", "optB88-vdW single point on a slab in our DFT code, with a search for lower electronic states, 2 runs (80 to 95 atoms): 35 to 89 s each on 16 vCPUs (AMD EPYC).", "RPBE single point on a slab in our DFT code, with a search for lower electronic states, 2 runs (80 to 95 atoms): 28 to 127 s each on 16 vCPUs (AMD EPYC, Intel Xeon).", "searches for saddles and their ends with a learned potential, and not DFT (95 atoms): 49 s on one shared H100.", "rev-vdW-DF2 force constants of an adsorbate by finite differences in our DFT code, 3 runs (95 atoms): 663 to 3,064 s each on 16 vCPUs (AMD EPYC, Intel Xeon)."]}